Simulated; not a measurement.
{"formula": "Y3Al2", "space_group": "P4/mbm", "property": "orbital make-up of the electronic states", "method": {"name": "r²SCAN, with Löwdin's projections of the states", "program": "our DFT code", "known_error": "In our tests on 61 crystals, our DFT code and VASP agreed within 0.05 eV on a centre and 1 point on a share nine times in ten, but another choice of orbitals often changes a share by 10 to 60% of itself, and typically moves a centre by 0.1 eV, or by 0.3 for an early metal's d and 0.7 for a metal's p."}, "notes": ["Our DFT code projects the states on free atoms' orbitals, made orthogonal by Löwdin's method, and our own script averages over energy, so counts and shares are approximate.", "A shell's centre is the mean energy of the middle 80% of its filled states, over all its element's atoms, and its marks are the means around their 10% and 90% points. Its count includes its share of the bonds, so a formally empty shell has one too.", "Energies are from the Fermi level, and states are counted down to −17 eV. A shell may have gaps between its marks, so its centre is a mean and needn't be a level. Weight in a distant band can pull a mark far out, and the centre too.", "Densities of states are of both spins, and are converged to about 5%, except beside narrow peaks and in dips. Those at the Fermi level are averaged over about 0.1 eV, so beside a steep edge they take in its tail.", "The rest of the states lies in shells that aren't named, such as most elements' outer s, or in no orbital, as between the atoms. Most metals' empty p shells aren't projected on, so their neighbours' counts and shares take in part of that weight.", "The d shell of Y is wide enough to take in part of the neighbours' states, so its weight in the filled states and at the Fermi level can be too high."], "caution": "The crystal's structure or ground state is in some doubt; see the notes after the results.", "structure": {"cell": {"a": 7.95, "c": 4.251}, "sites": [["Y", "2a", 0, 0, 0], ["Y", "4h", 0.1762, 0.6762, 0.5], ["Al", "4g", 0.3818, 0.8818, 0]], "relaxed_in": "r²SCAN", "starting_structure": "a calculated one from the Alexandria database"}, "values": {"filled_shells": {"Y 4d": {"electrons_per_atom": 1.9, "centre_eV": -1.15, "lower_mark_eV": -3.9, "upper_mark_eV": -0.1}, "Al 3p": {"electrons_per_atom": 2.5, "centre_eV": -1.46, "lower_mark_eV": -3.9, "upper_mark_eV": -0.3}}, "states_at_the_fermi_level_per_eV_per_atom": 0.79, "mean_states_per_eV_per_atom_in_ranges_from_the_fermi_level": {"−1.5 to 0 eV": 1.0, "−0.3 to 0 eV": 1.43, "0 to 0.3 eV": 0.58, "0 to 1.5 eV": 0.82}, "shares_at_the_fermi_level_percent": {"Y 4d": 69, "Al 3p": 25, "the rest": 7}, "states_at_the_fermi_level_per_eV_per_atom_of_its_element": {"Y 4d": 0.91, "Al 3p": 0.49}}, "ground_state": {"method": "r²SCAN", "program": "our DFT code", "energy_above_hull_meV_per_atom": 28, "magnetic_order": "none"}, "notes_on_the_results": {"notes": ["Within 1.5 eV of the Fermi level the density of states, per eV and atom and averaged over about 0.1 eV, is highest (1.60) at −0.20 eV. It stays above half of that from −0.93 to −0.03 eV. Within 1.5 eV of the Fermi level it is lowest (0.39) at the upper end of that range.", "The remaining notes are on the crystal's structure and ground state.", "The crystal lies 28 meV per atom above another structure of this formula, one built by analogy with a form of Y₃Ga₂, in space group I4/mcm.", "Another structure of this formula, one from the Materials Project in space group P4_2/mnm, lies 25 meV per atom below the crystal."]}, "run_times": {"this_property": ["Our DFT code, r²SCAN single point with density of states (10 atoms, 200 k-points, 1,296-point k-mesh for the density of states): 21 s on 16 vCPUs (Intel Xeon)."]}}